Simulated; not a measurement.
{"formula": "Ce2PdGa12", "space_group": "P4/nbm", "property": "relaxed structure and formation energy", "method": {"name": "r²SCAN", "program": "dft", "known_error": "On alloys and other crystals with few anions or none in our tests, it missed measured formation enthalpies by 0.05 eV per atom and volumes by 1.5% on average. Its competing phases and elements may have used any of our builds. Put on one zero, their energies agreed within 0.13 meV per atom in nine of ten, but about one magnetic run in fifty ended in another state."}, "notes": ["A learned potential took the relaxation's first steps, and DFT finished it. No distortion of lower symmetry was looked for, except any that an order of spins or orbitals brings, so the crystal may be unstable against one.", "The hull is built from a list of measured and predicted phases of these elements, in the same method. Most of those were relaxed by a learned potential and then loosely by DFT, which in a few left the potential's cell as it was.", "In our tests the cohesive energies of 22 transition metals missed by 0.4 eV per atom on average, and a compound carries its elements' errors in proportion.", "The states at the Fermi level are averaged over about 0.1 eV.", "A label such as Ga1 counts that element's sites, in the structure's order.", "The formation energy is relative to fcc Ce, fcc Pd (ferromagnetic in r²SCAN, unlike the real metal; the moments lower that metal by about 10 meV per Pd atom) and α-Ga.", "Our list of phases has no other structure of this formula, so none was compared.", "r²SCAN leaves the 4f electron of trivalent Ce at the Fermi level, which can make an insulator a metal. A partly filled 4f shell has several states in r²SCAN, and a calculation can end in one that is up to 0.1 eV per atom above the lowest.", "r²SCAN can give a metal moments that are too large, or that the real one lacks, and can choose the wrong order.", "The moment on Ce is the spin alone, without the orbital moment, which opposes the spin and is usually larger."], "values": {"formation_energy_eV_per_atom": -0.471, "energy_above_hull_meV_per_atom": 3, "cohesive_energy_eV_per_atom": 3.55, "band_gap_eV": 0.0, "states_at_fermi_level_per_eV_per_atom": 0.31, "unenhanced_sommerfeld_coefficient_mJ_per_K2_per_mol_of_atoms": 0.72, "density_g_per_cm3": 7.05, "volume_Å3_per_atom": 19.22, "magnetic_order": "antiferromagnetic", "kind_of_order_is_decided_in_this_method": true, "net_moment_μB_per_formula_unit": 0.0, "dimensions_of_bonding": 3, "is_polar": false, "nearest_neighbours_Å": {"Ga–Ga": 2.45, "Pd–Ga": 2.55, "Ce–Ga": 3.2}, "neighbours": {"Ce": "14 Ga at 3.20 to 3.41 Å", "Pd": "8 Ga (4 at 2.55 and 4 at 2.56 Å) [cube]", "Ga1": "5 Ga (1 at 2.45 and 4 at 2.62 Å) and 4 Ce at 3.20 Å", "Ga2": "5 Ga (1 at 2.45 and 4 at 2.61 Å) and 4 Ce at 3.41 Å", "Ga3": "2 Pd at 2.55 and 2.56 Å, 7 Ga (2 at 2.62, 1 at 2.72 and 4 at 3.06 Å) and 2 Ce at 3.24 Å", "Ga4": "10 Ga (3 at 2.51 to 2.61 and 7 at 3.10 to 3.18 Å) and 1 Ce at 3.23 Å"}, "shortest_distances_of_other_pairs_Å": {"Ce–Pd": 3.78}, "lowest_mixture_of_other_formulas": [{"formula": "Ce2PdGa10", "space_group": "I4/mmm", "share_of_atoms": 0.867, "formation_energy_eV_per_atom": -0.548, "structure_is_from": "the Materials Project"}, {"formula": "Ga", "share_of_atoms": 0.133}], "energy_above_that_mixture_meV_per_atom": 3}, "measured": ["Measured at an unlisted temperature: a = 6.104 Å and c = 15.549 Å (Macaluso et al., Journal of Solid State Chemistry 178, 3547, 2005; COD 1528710). The relaxed volume is 0.5% smaller. In the measured cell, the relaxed fractional coordinates put every atom within 0.03 Å of its measured place.", "The measured magnetic order is antiferromagnetic, with canted moments at the lowest temperatures, down to 0.35 K, by magnetometry and specific heat, on a single crystal (Macaluso et al., Journal of Solid State Chemistry, 2005).", "The measured Néel temperature is about 11 K, by magnetometry and specific heat, on a single crystal (Macaluso et al., Journal of Solid State Chemistry, 2005).", "The measured Weiss temperature is 18.2 K, along c, from the susceptibility above 100 K, on a single crystal (Macaluso et al., Journal of Solid State Chemistry, 2005).", "The measured Weiss temperature is −14.8 K, in the basal plane, from the susceptibility above 100 K, on a single crystal (Macaluso et al., Journal of Solid State Chemistry, 2005).", "The measured effective moment of the f ion is 2.59 μB, along c, fitted above 100 K, from a Curie–Weiss fit, on a single crystal (Macaluso et al., Journal of Solid State Chemistry, 2005).", "The measured effective moment of the f ion is 2.54 μB, in the basal plane, fitted above 100 K, from a Curie–Weiss fit, on a single crystal (Macaluso et al., Journal of Solid State Chemistry, 2005).", "A real order can be non-collinear, or repeat over a longer distance than any of the few arrangements that are calculated.", "Measured: volume 19.31 Å³/atom (diffraction)."], "structure": {"origin_choice": 2, "cell": {"a": 6.112, "c": 15.432}, "sites": [["Ce", "4h", 0.75, 0.25, 0.2448], ["Pd", "2c", 0.75, 0.25, 0], ["Ga", "4g", 0.25, 0.25, 0.1842], ["Ga", "4g", 0.25, 0.25, 0.3428], ["Ga", "8m", 0.0002, 0.9998, 0.0881], ["Ga", "8m", 0.0707, 0.9293, 0.5712]], "relaxed_in": "r²SCAN", "before_relaxation": {"source": "a measured one from the Crystallography Open Database", "space_group": "P4/nbm", "origin_choice": 2, "cell": {"a": 6.104, "c": 15.549}, "sites": [["Ce", "4h", 0.75, 0.25, 0.2466], ["Pd", "2c", 0.75, 0.25, 0], ["Ga", "4g", 0.25, 0.25, 0.184], ["Ga", "4g", 0.25, 0.25, 0.3417], ["Ga", "8m", 0.0003, 0.9997, 0.0878], ["Ga", "8m", 0.0702, 0.9298, 0.5714]]}}, "run_times": {"relaxation_and_ground_state": ["r²SCAN single point (30 atoms, 16 k-points, spin-polarised): 2.2 min on 4 vCPUs (AMD EPYC).", "r²SCAN single point, 24 runs (spin-polarised): from 95 s (30 atoms, 100 k-points, light settings) to 16 min (60 atoms, 100 k-points) on 16 vCPUs, summing to 2.2 h.", "r²SCAN single point (60 atoms, 100 k-points, spin-polarised): 79 min on 32 vCPUs (Intel Xeon).", "r²SCAN relaxation (30 atoms, 72 k-points, spin-polarised, 7 steps): 6.0 min on 16 vCPUs (AMD EPYC).", "r²SCAN single point (30 atoms, 100 k-points, light settings): 14 s on 16 vCPUs (Intel Xeon).", "r²SCAN single point with band energies, 3 runs (60 atoms, 100 k-points, bands at 78 k-points, spin-polarised): 15 to 27 min each on 16 vCPUs, summing to 66 min.", "r²SCAN single point with band energies (60 atoms, 100 k-points, bands at 78 k-points, spin-polarised): 60 min on 32 vCPUs (Intel Xeon).", "Together these used 128 vCPU-hours."]}}